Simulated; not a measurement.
{"property": "formation energy and charge levels of a defect in a 2D semiconductor or insulator", "host": "monolayer PtSe₂ (1T)", "formula": "PtSe2", "defect": "N on a site of Se beside a vacancy on a site of Se in the same plane of atoms", "symbol": "N_Se–v_Se", "series": ["Atoms on a site of Se, beside a vacancy on a site of Se in the same plane of atoms, in monolayer PtSe₂, with what is put in changing", "Monolayers with N on the site of an anion beside a vacancy on the site of an anion in the same plane of atoms, with the host changing"], "method": "Plane-wave PAW DFT in our DFT code, on a free-standing monolayer that repeats only in its plane, with no symmetry and no vibrations. r²SCAN+rVV10 made 83 rough relaxations in a cell of 36 sites at one k-point, from different sites, remade bonds, random moves and net spins, and from the lowest neutral shapes among 120 relaxations in a learned potential. The search had no starts from the learned potential PET-MAD. In 3,051 other cases its starts gave a neutral form over 0.1 eV (4% of a typical gap) below the other first starts' in 1.0%, and such a form of another defect in 2.4%. That test covered only neutral states. r²SCAN+rVV10 relaxed the lowest few at each charge in the main cell of 75 sites at Γ, and HSE06, which has no dispersion here, relaxed the lowest few of those, and each charge's shape at the next. r²SCAN+rVV10 also tried HSE06's lowest. rev-vdW-DF2 relaxed only r²SCAN+rVV10's lowest, or failing that HSE06's. Each of these three functionals has its own lattice, which is held. Forces were brought under 0.025 eV/Å. The charges from −2 to +2 were tried. The screened hybrid is a single point on HSE06's structure. It is r²SCAN with a share of exact exchange that follows the sheet's calculated screening, from 6% at short range to 100% at long range. Spin–orbit coupling is only in the values that name it, which are single points with any moment along the normal. Each listed charge's lowest state in the main cell was tested by our DFT code's search for lower electronic states. A charged cell is corrected to a lone defect by our own form of the dielectric-slab correction (after Komsa and others, Phys. Rev. X 4, 031044), with r²SCAN+rVV10's static polarisabilities and the far atoms' potentials.", "lab_check_and_known_error": "This kind missed its lab check for levels, sites and ionisation energies, and passed it for the type of doping. The levels were measured by tunnelling in Mo and W dichalcogenides on substrates, while these sheets are free, and are themselves uncertain by 0.1 to 0.35 eV. With spin–orbit shifts added, HSE06's one-electron levels missed 21 measured depths by 0.30 eV on average (14% of the gap, against a mark of 10%), mostly by being shallower, and ordered 87% of clearly different pairs rightly. Its charge transition levels missed 12 by 0.29 eV (15%), the screened hybrid's by 0.27 (14%), and both ordered only 55% rightly. HSE06 had the measured type of doping in 24 of 26 cases, and the site, shape or spin in 10 of 14, some of them measured on thicker crystals, and two hosts' ionisation energies missed by 3% on average. Before doubtful measurements were set aside those were 25 of 29, 10 of 15 and, for three hosts, 6%. No formation energy was checked against a measurement. In r²SCAN+rVV10, and mostly in Mo and W dichalcogenides, a cell about twice as large moved formation energies and levels by 0.02 eV on average (under 1% of the mean energy or gap), though a shallow carrier's can move by 0.2. In that functional VASP repeated 49 formation energies to 0.02 eV on average (0.7% of their mean size), and 99 levels to under 0.01 eV (0.3% of the gap). In 59 cases from across this kind, a search with three times the starts found an HSE06 state that was over 0.1 eV lower (4% of a typical gap) at 10 of 195 charges, by up to 0.85 eV, though at none in a Mo or W dichalcogenide.", "definitions": "A defect counts as named while its guests stay near their sites and no other atom leaves its own by most of a bond. Other defects of the same atoms, such as swaps, weren't searched in full. Charge transition levels are thermodynamic, between the lowest shapes and spins found at each charge, and include the weakly screened energy of charging a sheet in vacuum. Of the band gaps, only the screened hybrid's and G₀W₀'s have that energy too, so a level just beyond another method's edge (a negative depth) can be inside a free sheet's gap. The screened hybrid's depths can be a few tenths of an eV too large, as its gap is mostly wider than G₀W₀'s and lacks spin–orbit coupling. A substrate or a dielectric would narrow the gap, and make donors and acceptors shallower. A carrier spreads over the cell if its mean weight on the outer half of the atoms is over 60% of that on all. A charge that is only such a carrier isn't counted, and a method that doesn't hold a charge has no value for its levels. A defect that is positive at mid-gap acts as a donor, and one that is negative as an acceptor, while a neutral one may still be a deep trap. There two charges are given where a level lies within 0.1 eV, and a neutral defect's spread carrier counts as given up. The screening length is 2π times the in-plane polarisability. One-electron levels are Kohn–Sham eigenvalues above that method's valence band, aligned by the far atoms with no charge correction. They're among the ten bands on either side of the last filled one, less those that spread over the cell. Without spin or spin–orbit coupling each holds two electrons. HSE06's solid reservoirs have r²SCAN+rVV10's cells, which are scaled to its own minimum unless they hold layers, chains or molecules. In a limit that is rich in one of the host's elements, the monolayer sets the other's, and no further compound is considered. A method in which the monolayer is unstable against its elements has no such limits. Heights count from the bent sheet, and nearest atoms are in Å from the defect's middle, with z along the normal. Moments are Hirshfeld's. A small v is a vacancy.", "notes": ["HSE06 suits metals poorly, so its formation energies that rest on metallic Pt are less sure, though the levels don't rest on that. In HSE06, r²SCAN+rVV10 and rev-vdW-DF2 that metal has a cohesion of about 4.9, 6.1 and 5.9 eV an atom.", "N_Se–v_Se(+1) has opposed moments in HSE06, which favours them, so it may be a broken-symmetry stand-in for the true spin state. Its largest moment is 0.7 μB there, and 0.7 in r²SCAN+rVV10.", "N_Se–v_Se(-1) is counted, in r²SCAN+rVV10 and the runs that start from it, with a net spin of 2 μB.", "N_Se–v_Se(-1) has another spin within 0.05 eV in HSE06, so its spin is undecided.", "N_Se–v_Se(-1) has opposed moments in HSE06, which favours them, so it may be a broken-symmetry stand-in for the true spin state. Its largest moment is 0.7 μB there, and 0.7 in r²SCAN+rVV10.", "In HSE06 the level to the charge +2 lies well inside the valence band, and isn't listed.", "In HSE06 the level to the charge -2 lies well inside the conduction band, and isn't listed."], "host_values": {"lattice_constants_Å": {"HSE06": [3.692], "r²SCAN+rVV10": [3.684], "rev-vdW-DF2": [3.719]}, "bonds_in_HSE06_Å": {"Pt–Se": [2.5]}, "band_gap_eV": {"HSE06": 1.98, "screened hybrid": 2.47, "r²SCAN+rVV10": 1.57, "rev-vdW-DF2": 1.3, "r²SCAN+rVV10 with spin–orbit coupling": 1.4, "G₀W₀ from r²SCAN, on HSE06's structure": 2.35}, "valence_band_from_the_vacuum_eV": {"HSE06": -6.13, "screened hybrid": -6.44, "r²SCAN+rVV10": -5.95, "rev-vdW-DF2": -5.86, "r²SCAN+rVV10 with spin–orbit coupling": -5.75}, "static_screening_length_in_r²SCAN+rVV10_Å": 45.9, "formation_energy_eV_per_formula_unit": {"HSE06": -1.55, "r²SCAN+rVV10": -1.06, "rev-vdW-DF2": -0.88}}, "formation_energy_when_neutral_eV": {"caution": "Some of these results are doubtful; see the notes after them.", "from N₂ gas and solid Se (P3_121)": {"HSE06": 5.76, "r²SCAN+rVV10": 5.29, "rev-vdW-DF2": 4.95}, "on the two limits": "They are lower bounds, since a guest's own compounds with the host's elements may form first, which can raise them by several eV.", "Pt-rich, with N from N₂ gas": {"HSE06": 4.21, "r²SCAN+rVV10": 4.22, "rev-vdW-DF2": 4.07}, "Se-rich, with N from N₂ gas": {"HSE06": 5.76, "r²SCAN+rVV10": 5.29, "rev-vdW-DF2": 4.95}, "notes_on_the_results": {"caution": ["The defect overlaps its images, so this value depends on the cell's size. In r²SCAN+rVV10 it moves by +0.18 eV from Γ to the zone's boundary."]}}, "energy_to_part_it_into_its_two_neutral_defects_eV": {"HSE06": -0.03, "r²SCAN+rVV10": -0.03, "rev-vdW-DF2": -0.02}, "charge_with_the_Fermi_level_at_mid_gap": {"HSE06": "0", "screened hybrid": "0", "r²SCAN+rVV10": "0", "rev-vdW-DF2": "0"}, "charges_stable_within_the_gap": {"HSE06": [1, 0, -1], "screened hybrid": [1, 0, -1]}, "charge_transition_levels": [{"transition": "(+1/0)", "from_the_vacuum_eV": {"HSE06": -5.77, "screened hybrid": -5.83, "r²SCAN+rVV10": -5.84, "rev-vdW-DF2": -5.78, "r²SCAN+rVV10 with spin–orbit coupling": -5.82}, "above_the_valence_band_eV": {"HSE06": 0.36, "screened hybrid": 0.61, "r²SCAN+rVV10": 0.11, "rev-vdW-DF2": 0.08, "r²SCAN+rVV10 with spin–orbit coupling": -0.07}, "below_the_conduction_band_eV": {"HSE06": 1.62, "screened hybrid": 1.86, "r²SCAN+rVV10": 1.46, "rev-vdW-DF2": 1.23, "r²SCAN+rVV10 with spin–orbit coupling": 1.46}}, {"transition": "(0/-1)", "caution": "Some of these results are doubtful; see the notes after them.", "from_the_vacuum_eV": {"HSE06": -4.71, "screened hybrid": -4.69, "r²SCAN+rVV10": -4.52, "rev-vdW-DF2": -4.56, "r²SCAN+rVV10 with spin–orbit coupling": -4.51}, "above_the_valence_band_eV": {"HSE06": 1.42, "screened hybrid": 1.75, "r²SCAN+rVV10": 1.43, "rev-vdW-DF2": 1.3, "r²SCAN+rVV10 with spin–orbit coupling": 1.24}, "below_the_conduction_band_eV": {"HSE06": 0.55, "screened hybrid": 0.72, "r²SCAN+rVV10": 0.14, "rev-vdW-DF2": 0.0, "r²SCAN+rVV10 with spin–orbit coupling": 0.16}, "notes_on_the_results": {"caution": ["At the charge -1, r²SCAN+rVV10 has another shape or spin than HSE06, and rev-vdW-DF2 starts from that."]}}], "agreement_of_the_methods": "HSE06, r²SCAN+rVV10 and rev-vdW-DF2 agree on the sign of the formation energy from the elements, and span 0.81 eV, or 14% of the largest. HSE06, screened hybrid, r²SCAN+rVV10 and rev-vdW-DF2 agree on its charge at mid-gap. From the vacuum, the 4 functionals' (+1/0) levels span 0.07 eV, or 4% of HSE06's gap. From the vacuum, the 4 functionals' (0/-1) levels span 0.19 eV, or 10% of HSE06's gap.", "states": [{"charge": 1, "method": "HSE06", "net_spin_μB": 0, "structure": "One N lies 0.78 Å inwards from a site of Se, with 3 Pt at 2.06 and 2.10 (×2) Å. A site of Se is empty, and around it Pt–Pt is 3.61, 3.63 and 3.83 Å, against 3.69 Å in the perfect sheet. The two sites are 3.69 Å apart, in one plane of atoms. The sheet bends by 0.2 Å across the cell.", "largest_moments_μB": ["N 0.70", "Se -0.13", "Se -0.11", "Pt -0.11", "Se -0.10", "Pt -0.08", "Pt -0.05"], "Bader_charges_e": ["N -0.69"], "one_electron_levels_in_the_gap_eV": {"HSE06": ["0.85: up, empty, 60% on Se, 37% on Pt", "1.61: up, empty, 56% on Se, 43% on Pt", "1.75: up, empty, 56% on Se, 43% on Pt", "0.28: down, filled, 66% on Se, 32% on Pt", "1.26: down, empty, 53% on Se, 45% on Pt", "1.42: down, empty, 55% on Se, 44% on Pt", "1.95: down, empty, 48% on Se, 36% on Pt, 16% on N"], "r²SCAN+rVV10 with spin–orbit coupling": ["0.03: filled", "0.27: empty", "0.72: empty", "0.93 (×2): empty", "1.12: empty", "1.25: empty"]}, "charge_correction_eV": 0.71, "nearest_atoms": ["N 0.92 -1.60 0.38", "Pt -0.77 -0.61 -0.24", "Pt 2.67 -0.60 -0.22", "Pt 0.92 -3.62 -0.22", "Pt -2.74 2.67 -0.07", "Pt 0.87 2.63 -0.18", "Se -0.99 -2.68 -1.52", "Se 2.82 -2.70 -1.56", "Se 0.92 0.58 -1.57", "Se -2.70 0.54 -1.32", "Se -0.95 3.75 -1.40", "Se 2.61 1.49 1.17", "Se -2.59 -1.56 1.19", "Se 4.49 -1.61 1.18", "Se 2.71 -4.69 1.16", "Se -0.86 -4.70 1.19", "Se 0.87 4.69 1.23", "Se -4.51 1.60 1.29", "Se -2.74 4.76 1.27"], "next_states_found": [{"higher_by_eV": {"HSE06": 0.05}, "net_spin_μB": 2, "structure": "One N lies 0.78 Å inwards from a site of Se, with 3 Pt at 2.08 and 2.10 (×2) Å. A site of Se is empty, and around it Pt–Pt is 3.60, 3.62 and 3.82 Å, against 3.69 Å in the perfect sheet. The two sites are 3.69 Å apart, in one plane of atoms. The sheet bends by 0.2 Å across the cell."}]}, {"charge": 0, "method": "HSE06", "net_spin_μB": 1, "structure": "One N lies 0.77 Å inwards from a site of Se, with 3 Pt at 2.08 (×2) and 2.11 Å. A site of Se is empty, and around it Pt–Pt is 3.55, 3.57 and 3.76 Å, against 3.69 Å in the perfect sheet. The two sites are 3.69 Å apart, in one plane of atoms. The sheet bends by 0.2 Å across the cell.", "largest_moments_μB": ["N 0.73", "Se -0.07", "Pt 0.05", "Pt 0.05", "Se 0.05"], "Bader_charges_e": ["N -0.69"], "one_electron_levels_in_the_gap_eV": {"HSE06": ["0.54: up, filled, 62% on Se, 36% on Pt", "1.57: up, empty, 55% on Se, 44% on Pt", "1.70: up, empty, 55% on Se, 44% on Pt", "0.49: down, filled, 62% on Se, 36% on Pt", "1.51: down, empty, 53% on Se, 45% on Pt", "1.74: down, empty, 55% on Se, 43% on Pt"], "r²SCAN+rVV10 with spin–orbit coupling": ["0.21: filled", "0.27: filled", "0.97 (×2): empty", "1.16 (×2): empty", "1.35: empty"]}, "nearest_atoms": ["N 0.92 -1.59 0.38", "Pt -0.78 -0.58 -0.26", "Pt 2.66 -0.61 -0.24", "Pt 0.92 -3.62 -0.22", "Pt -2.70 2.65 -0.10", "Pt 0.84 2.60 -0.20", "Se -0.98 -2.70 -1.53", "Se 0.91 0.57 -1.60", "Se 2.82 -2.71 -1.57", "Se -2.70 0.53 -1.35", "Se -0.95 3.73 -1.43", "Se 2.59 1.47 1.16", "Se -2.60 -1.56 1.18", "Se -0.86 -4.69 1.20", "Se 0.86 4.68 1.21", "Se 4.49 -1.62 1.16", "Se -4.49 1.58 1.28", "Se 2.72 -4.70 1.16", "Se -2.72 4.75 1.25"], "next_states_found": [{"higher_by_eV": {"HSE06": 0.3}, "net_spin_μB": 3, "structure": "One N lies 0.80 Å inwards and 0.05 Å sideways from a site of Se, with 3 Pt at 2.05 and 2.09 (×2) Å. A site of Se is empty, and around it Pt–Pt is 3.62, 3.67 and 3.86 Å, against 3.69 Å in the perfect sheet. The two sites are 3.70 Å apart, in one plane of atoms. The sheet bends by 0.2 Å across the cell."}]}, {"charge": -1, "method": "HSE06", "net_spin_μB": 0, "structure": "One N lies 0.78 Å inwards from a site of Se, with 3 Pt at 2.05 and 2.09 (×2) Å. A site of Se is empty, and around it Pt–Pt is 3.62, 3.65 and 3.86 Å, against 3.69 Å in the perfect sheet. The two sites are 3.70 Å apart, in one plane of atoms. The sheet bends by 0.2 Å across the cell.", "largest_moments_μB": ["N 0.71", "Se -0.35", "Pt -0.35", "Se -0.32", "Pt 0.29", "Se 0.29", "Pt -0.28"], "Bader_charges_e": ["N -0.70"], "one_electron_levels_in_the_gap_eV": {"HSE06": ["0.56: up, filled, 64% on Se, 35% on Pt", "1.79: up, empty, 55% on Se, 44% on Pt", "0.30: down, filled, 68% on Se, 30% on Pt", "0.71: down, filled, 60% on Se, 40% on Pt", "1.88: down, empty, 56% on Se, 44% on Pt"], "r²SCAN+rVV10 with spin–orbit coupling": ["0.25: filled", "0.41: filled", "0.77: filled", "1.12: empty", "1.20: empty", "1.35: empty"]}, "charge_correction_eV": 0.74, "nearest_atoms": ["N 0.93 -1.61 0.36", "Pt -0.76 -0.62 -0.24", "Pt 2.66 -0.60 -0.23", "Pt 0.93 -3.63 -0.23", "Pt -2.74 2.69 -0.06", "Pt 0.88 2.65 -0.17", "Se 2.82 -2.70 -1.57", "Se 0.91 0.60 -1.54", "Se -0.98 -2.82 -1.60", "Se -2.68 0.56 -1.28", "Se -0.95 3.74 -1.37", "Se 2.62 1.49 1.16", "Se -2.60 -1.57 1.17", "Se -0.85 -4.68 1.19", "Se 4.50 -1.62 1.17", "Se 2.73 -4.68 1.17", "Se 0.88 4.72 1.22", "Se -4.53 1.62 1.28", "Se -2.76 4.80 1.24"], "next_states_found": [{"higher_by_eV": {"HSE06": 0.01}, "net_spin_μB": 2, "structure": "One N lies 0.80 Å inwards from a site of Se, with 3 Pt at 2.05 and 2.09 (×2) Å. A site of Se is empty, and around it Pt–Pt is 3.61, 3.64 and 3.84 Å, against 3.69 Å in the perfect sheet. The two sites are 3.68 Å apart, in one plane of atoms. The sheet bends by 0.2 Å across the cell."}, {"higher_by_eV": {"HSE06": 0.24}, "net_spin_μB": 4, "structure": "One N lies 0.79 Å inwards from a site of Se, with 3 Pt at 2.05 and 2.09 (×2) Å. A site of Se is empty, and around it Pt–Pt is 3.66, 3.68 and 3.87 Å, against 3.69 Å in the perfect sheet. The two sites are 3.70 Å apart, in one plane of atoms. The sheet bends by 0.2 Å across the cell."}]}], "lowest_neutral_shapes_of_the_search": [{"method": "r²SCAN+rVV10, roughly, in the small cell", "above_the_lowest_eV": 0.0, "net_spin_μB": 1, "structure": "One N lies 0.74 Å inwards from a site of Se, with 3 Pt at 2.09 (×2) and 2.12 Å. A site of Se is empty, and around it Pt–Pt is 3.57 (×2) and 3.77 Å, against 3.68 Å in the perfect sheet. The two sites are 3.69 Å apart, in one plane of atoms."}, {"method": "r²SCAN+rVV10, roughly, in the small cell", "above_the_lowest_eV": 1.31, "net_spin_μB": 1, "structure": "One Se lies 0.29 Å outwards and 1.34 Å sideways from a site of Se, with 1 N at 1.83 Å and 2 Pt at 2.47 and 2.49 Å. From it, that site's other neighbours are 1 Pt at 3.81 Å. One N lies 0.17 Å inwards and 0.95 Å sideways from a site of Se, with 1 Se at 1.83 Å and 2 Pt at 2.12 and 2.21 Å. From it, that site's other neighbours are 1 Pt at 3.30 Å. A site of Se is empty, and around it Pt–Pt is 3.21, 3.37 and 3.51 Å, against 3.68 Å in the perfect sheet."}, {"method": "r²SCAN+rVV10, roughly, in the small cell", "above_the_lowest_eV": 1.77, "net_spin_μB": 1, "structure": "One Se lies 0.33 Å outwards and 1.11 Å sideways from a site of Se, with 1 N at 1.86 Å and 2 Pt at 2.43 and 2.55 Å. From it, that site's other neighbours are 1 Pt at 3.70 Å. One N lies 0.10 Å inwards and 0.93 Å sideways from a site of Se, with 1 Se at 1.86 Å and 2 Pt at 2.17 Å. From it, that site's other neighbours are 1 Pt at 3.43 Å. A site of Se is empty, and around it Pt–Pt is 3.57, 3.62 and 3.64 Å, against 3.68 Å in the perfect sheet."}], "run_times": ["r²SCAN+rVV10 single point in our DFT code (36 atoms): 16 s on 4 vCPUs (AMD EPYC).", "r²SCAN+rVV10 rough relaxations of the search, up to eight in turn, in our DFT code, 20 runs (35 atoms): 39 to 1,067 s each on 4 vCPUs (AMD EPYC 9755).", "relaxations with a learned potential, and not DFT (35 atoms): 2 s on one shared H100.", "r²SCAN+rVV10 single point in our DFT code, 7 runs (74 to 75 atoms): 33 to 186 s each on 16 vCPUs (AMD EPYC, AMD EPYC 9755).", "r²SCAN+rVV10 relaxation in our DFT code, 11 runs (74 atoms): 101 to 426 s each on 16 vCPUs (AMD EPYC 9755).", "HSE06 single point in our DFT code (75 atoms): 195 s on 16 vCPUs (AMD EPYC).", "HSE06 relaxation in our DFT code, 16 runs (74 atoms): 13 to 26 s each on one H100.", "HSE06 search for a lower electronic state in our DFT code, 7 runs (74 atoms): 34 to 67 s each on one H100.", "r²SCAN+rVV10 search for a lower electronic state in our DFT code, 8 runs (74 atoms): 346 to 1,160 s each on 16 vCPUs (AMD EPYC 9755, Intel Xeon 6975P-C).", "screened hybrid single point in our DFT code (75 atoms): 23 s on one H200.", "screened hybrid single point with a search for a lower electronic state in our DFT code, 5 runs (74 atoms): 85 to 102 s each on one H100.", "rev-vdW-DF2 single point in our DFT code (75 atoms): 33 s on 16 vCPUs (AMD EPYC).", "rev-vdW-DF2 relaxation with a search for a lower electronic state in our DFT code, 5 runs (74 atoms): 275 to 506 s each on 16 vCPUs (AMD EPYC 9755).", "r²SCAN+rVV10 spin–orbit single point in our DFT code (75 atoms): 12 s on one H100.", "r²SCAN+rVV10 spin–orbit single point with a search for a lower electronic state in our DFT code, 5 runs (74 atoms): 31 to 51 s each on one H100."]}